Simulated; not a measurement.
{"formula": "MgS", "space_group": "Fm-3m", "property": "point defect", "of": {"defect": "P on S's site"}, "method": {"name": "HSE06 supercell at one k-point, with the atoms held where r²SCAN left them after a search in PBEsol, and corrected for its size", "program": "VASP 6.6.1, with our DFT code for the band gap and the permittivities, and pydefect 0.10.1 for the correction", "known_error": "Only two deep acceptors' levels were checked, which were 0.06 and 0.13 eV deeper than measured."}, "notes": ["Only the nearest neighbours are listed, so longer bonds may be left out.", "The remaining notes are on the crystal's structure and ground state.", "The gap in r²SCAN is typically 20 to 30% too narrow, by our tests."], "caution": "Some of these results are doubtful; see the notes after them.", "structure": {"cell": {"a": 5.204}, "sites": [["Mg", "4a", 0, 0, 0], ["S", "4b", 0.5, 0.5, 0.5]], "relaxed_in": "r²SCAN", "starting_structure": "a measured one from the Crystallography Open Database"}, "values": {"host_band_gap_eV": 3.81, "stable_charges": [3, 1, 0, -1], "transition_levels": [{"charges": "+3/+1", "above_valence_band_eV": 0.73, "below_conduction_band_eV": 3.08}, {"charges": "+1/0", "above_valence_band_eV": 0.89, "below_conduction_band_eV": 2.92}, {"charges": "0/-1", "above_valence_band_eV": 1.26, "below_conduction_band_eV": 2.55}]}, "ground_state": {"method": "r²SCAN", "program": "our DFT code", "energy_above_hull_meV_per_atom": 0, "magnetic_order": "none"}, "notes_on_the_results": {"notes": ["Charges from +3 to −1 were calculated, in a supercell of 54 atoms whose images lie 11.0 Å apart. There, at one mean-value k-point, away from Γ, VASP relaxed 16 defect structures with PBEsol, and then, with r²SCAN, the best at each charge that the defect held. A relaxation stops, often at its first step in the second functional, once it is predicted to gain under 4 meV more in the first or 8 meV in the second, and that gain is counted. One that runs out of steps may have up to 50 meV left. The size correction (after Kumagai and Oba) uses a static permittivity of 14.5.", "VASP then ran HSE06 on five of the defect's structures and on the perfect cell, with the atoms held. Those are the states that were stable in r²SCAN or might become so, and the hybrid hasn't tested any other charge. The valence-band top is the perfect cell's highest level, moved by r²SCAN's step from its k-point to the true top, and the gap of 3.8 eV is HSE06's by our DFT code.", "As the Fermi level rises through the gap, the defect's charge goes from +3 to +1, then 0, then −1. (+3/+1) lies 0.73 eV above the valence-band top and 3.08 eV below the conduction-band bottom. It takes more than one electron at once (negative U), and there the charge +2 lies 0.22 eV higher. (+1/0) lies 0.89 eV above the valence-band top and 2.92 eV below the conduction-band bottom. (0/−1) lies 1.26 eV above the valence-band top and 2.55 eV below the conduction-band bottom.", "Counting from the valence-band top, the study from r²SCAN's energies, in the same gap, has (+3/+1) at 0.71 eV; (+1/0) at 0.74 eV; (0/−1) at 1.37 eV.", "At a charge of −1, it has 6 Mg at 2.53 Å, where S had 6 Mg at 2.60 Å. At a charge of 0, with one unpaired electron and 54% of the atoms' spin on one P, it has 6 Mg at 2.58 to 2.65 Å, where S had 6 Mg at 2.60 Å. At a charge of +1, it has 1 S at 2.34 Å and 4 Mg at 2.54 to 2.64 Å, where S had 6 Mg at 2.60 Å, and lies 0.5 Å off the site, and one S atom has moved 0.8 Å towards the defect's site. At a charge of +3, it has 2 S at 2.17 Å and 2 Mg at 2.36 to 2.71 Å, where S had 6 Mg at 2.60 Å, and lies 1.7 Å off the site, and one Mg atom has moved 1.0 Å away from the defect's site.", "HSE06 often makes so wide a gap too narrow, by a few tenths of an eV or, in the widest, by over 2 eV, so levels may lie further from one edge or both than is given, and one just inside the true gap may be missed.", "The remaining notes are on the crystal's structure and ground state.", "Learned potentials relaxed some other structures of this formula and put them higher, and DFT didn't calculate them, so one may still be lower."]}, "run_times": {"this_property": ["Our DFT code, r²SCAN single point (2 atoms, 6×6×6 k-mesh): 3 s on 4 vCPUs (Intel Xeon).", "Our DFT code, HSE06 single point with band energies (2 atoms, 5×5×5 k-mesh, bands at 3 k-points): 2 s on 16 vCPUs (AMD EPYC 9R45).", "Our DFT code, r²SCAN single point with band energies (2 atoms, 8×8×8 k-mesh, bands at 4 k-points): 6 s on 4 vCPUs (Intel Xeon).", "Our DFT code, r²SCAN DFPT Γ-point phonons, permittivity and Born charges with their ground state (2 atoms, 6×6×6 k-mesh, 6×6×6 k-mesh for the density and further k-points of its own for the field's response): 13 s on 4 vCPUs (Intel Xeon).", "pydefect, finite-size charge corrections, 21 runs: 1 to 3 s each on 4 vCPUs (AMD EPYC), summing to 44 s.", "Its runs, timed or not, include those on the perfect crystal, and the semilocal search for the defect's structures."]}}